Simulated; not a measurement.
{"formula": "RhBr3", "space_group": "C2/m", "property": "Seebeck coefficient against doping and temperature", "of": {"carriers": "holes"}, "method": {"name": "Boltzmann equation at a constant relaxation time, on HSE06's bands with spin–orbit coupling", "program": "The DFT code and BoltzTraP2 26.3.1", "known_error": "In our only tests with gaps over 1 eV in r²SCAN, on three oxides and TiCoSb, whose gaps reach 2.2 eV, it fell short of all 14 measured coefficients, typically by a third. Our tests had bands that were fitted to HSE06's levels at fewer k-points."}, "notes": ["Each mass is that of one parabolic band with as many holes and the same conductivity or Seebeck coefficient.", "The values without an axis are for grains of all orientations side by side. In so low a symmetry the axes are the conductivity's principal ones, which are found anew at each doping and temperature.", "While one sign of carrier conducts, the coefficient depends on how the relaxation time changes with energy, and not on its length. The second set of values has scattering in proportion to the density of states, which in doped crystals missed measurements by more, nearly always falling short, and sometimes had the wrong sign.", "Doping only moves the Fermi level in the static crystal's bands, which is crude at 10²¹ per cm³. Phonon drag and polarons are left out, and whether the crystal can be so doped or so heated isn't calculated.", "The remaining notes are on the crystal's structure and ground state.", "In our tests on compounds of Rh, Ir, Pd, Pt or Au with oxygen or a halogen, the gap in r²SCAN+rVV10 was typically 30 to 50% narrower than HSE06's, which may itself be too wide."], "caution": "Some of these results are doubtful; see the notes after them.", "structure": {"cell": {"a": 6.297, "b": 10.908, "c": 6.337, "beta": 108.15}, "sites": [["Rh", "4g", 0, 0.1666, 0], ["Br", "4i", 0.2235, 0, 0.2348], ["Br", "8j", 0.2472, 0.3254, 0.2325]], "relaxed_in": "r²SCAN+rVV10", "starting_structure": "a calculated one from the Materials Project"}, "values": {"net_doping_per_cm3": [1e+18, 1e+19, 1e+20, 1e+21], "seebeck_coefficient_microvolt_per_K": {"300 K": [669, 472, 283, 125], "600 K": [764, 566, 368, 176], "900 K": [801, 603, 405, 207]}, "seebeck_coefficient_with_scattering_by_density_of_states_microvolt_per_K": {"300 K": [562, 364, 173, 30], "600 K": [685, 487, 290, 112], "900 K": [749, 550, 353, 164]}, "seebeck_coefficient_by_axis_microvolt_per_K": {"best conducting": {"300 K": [655, 458, 268, 140], "600 K": [756, 558, 379, 182], "900 K": [804, 605, 407, 207]}, "second": {"300 K": [694, 496, 307, 113], "600 K": [775, 577, 361, 171], "900 K": [798, 600, 402, 205]}, "third": {"300 K": [658, 461, 272, 115], "600 K": [756, 558, 361, 170], "900 K": [803, 605, 407, 212]}}, "conductivity_over_relaxation_time_1e18_per_ohm_m_s": {"300 K": [0.0095, 0.094, 0.91, 6.9], "600 K": [0.0053, 0.052, 0.52, 4.4], "900 K": [0.0036, 0.036, 0.35, 3.2]}, "conductivity_over_relaxation_time_by_axis_1e18_per_ohm_m_s": {"best conducting": {"300 K": [0.013, 0.13, 1.2, 8.6], "600 K": [0.0065, 0.065, 0.64, 5.7], "900 K": [0.0046, 0.045, 0.45, 4.1]}, "second": {"300 K": [0.01, 0.1, 0.99, 8.4], "600 K": [0.0065, 0.065, 0.64, 5.3], "900 K": [0.0043, 0.043, 0.43, 3.8]}, "third": {"300 K": [0.0055, 0.054, 0.52, 3.7], "600 K": [0.0028, 0.028, 0.27, 2.3], "900 K": [0.0019, 0.019, 0.19, 1.7]}}, "fermi_level_below_the_valence_band_top_eV": {"300 K": [-0.13, -0.07, -0.01, 0.07], "600 K": [-0.34, -0.22, -0.1, 0.03], "900 K": [-0.58, -0.4, -0.22, -0.03]}, "conductivity_mass_in_electron_masses": {"300 K": [3.0, 3.0, 3.1, 4.1], "600 K": [5.4, 5.4, 5.5, 6.4], "900 K": [7.9, 7.9, 7.9, 8.8]}, "seebeck_mass_in_electron_masses": {"300 K": [3.9, 3.9, 4.1, 4.8], "600 K": [4.1, 4.1, 4.1, 3.9], "900 K": [3.6, 3.6, 3.6, 3.4]}, "highest_power_factor_over_relaxation_time_1e10_W_per_m_K2_s": {"300 K": 11, "600 K": 14, "900 K": 14}, "doping_at_that_power_factor_per_cm3": {"300 K": 6e+20, "600 K": 8e+20, "900 K": 1e+21}, "seebeck_coefficient_at_that_power_factor_microvolt_per_K": {"300 K": 157, "600 K": 191, "900 K": 207}, "gap_of_these_bands_eV": 2.49}, "ground_state": {"method": "r²SCAN+rVV10", "program": "dft", "energy_above_hull_meV_per_atom": 0, "magnetic_order": "none"}, "notes_on_the_results": {"notes": ["HSE06's levels were calculated at every k-point. A rough fit to them, from r²SCAN's bands, served only to choose the first of those k-points.", "The bands have a gap of 2.49 eV, against a gap of 1.42 eV in r²SCAN with spin–orbit coupling.", "Within 0.3 eV of their top, the valence bands have maxima at the zone-boundary point k = (0, 1, 0) (one valley), at the zone-boundary point k = (0.5, 0.5, 0) (2 valleys, 0.05 eV lower), at a point near k = (0.19, 1, −0.13) (2 valleys, 0.23 eV lower) and at a point near k = (0.33, 0, 0.2) (2 valleys, 0.29 eV lower). Here k is in the reciprocal axes of the conventional cell. Valleys with a barrier of under 15 meV between them count as one. Where two bands cross, the interpolation can make the crossing look like a valley.", "The sums count the calculated bands' states within 1.2 eV of the band edges, with BoltzTraP2's limit on the Fermi function's argument (fd._FD_XMAX) set to 60. For the second set, our script finds the mean squared velocity at each energy in bins of 0.005 meV, on up to eight randomly shifted k-meshes.", "BoltzTraP2 interpolated the bands from 244 k-points that symmetry leaves distinct, and misses further points near the edges by about 1 meV. As a check, the sums were repeated with those further points in the interpolation, with other random shifts. That changes the given tables of Seebeck coefficients and conductivities by 1% or less, with a coefficient's size taken as at least 86 μV/K and at most 500.", "The highest power factor is sought among the dopings of 10¹⁷ to 10²¹ per cm³ that give the coefficient the carriers' own sign, and leave the Fermi level within 0.5 eV of the gap. At 900 K it is still rising at one of those limits."]}, "run_times": {"this_property": ["r²SCAN single point, 2 runs (8 atoms): 6 s (45 k-points) and 14 s (192 k-points) on 4 vCPUs (AMD EPYC).", "r²SCAN single point with band energies, 3 runs (8 atoms, 45 k-points): from 7 s (bands at 17 k-points) to 16 s (bands at 119 k-points) on 4 vCPUs (AMD EPYC), summing to 32 s.", "r²SCAN+SOC single point with band energies, 6 runs (8 atoms, 45 k-points): from 8 s (bands at 10 k-points) to 23 s (bands at 97 k-points) on 16 vCPUs (AMD EPYC), summing to 79 s.", "Gaussian-process model of a hybrid's correction to the bands, 4 runs: 2 to 3 s each on 4 vCPUs (AMD EPYC), summing to 9 s.", "HSE06+SOC single point with band energies, 3 runs (8 atoms, 3×3×3 k-mesh, light settings): from 56 s (bands at 17 k-points) to 62 s (bands at 22 k-points) on 16 vCPUs (AMD EPYC), summing to 2.9 min.", "HSE06+SOC single point with band energies, 3 runs (8 atoms, 3×3×3 k-mesh, light settings): from 70 s (bands at 7 k-points) to 19 min (bands at 143 k-points) on 16 vCPUs (Intel Xeon), summing to 38 min.", "BoltzTraP2, band interpolation and Boltzmann transport, 2 runs (8 atoms, 12 bands): 20 s (284 irreducible k-points) and 29 s (244 irreducible k-points) on 4 vCPUs (AMD EPYC).", "BoltzTraP2, band interpolation and search for valleys (8 atoms, 12 bands, 244 irreducible k-points): 6 s on 4 vCPUs (AMD EPYC).", "Together these used 11 vCPU-hours."]}}